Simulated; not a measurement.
{"formula": "Ca3Ga2O6", "space_group": "I4/mmm", "property": "relaxed structure and formation energy", "method": {"name": "r²SCAN", "program": "dft", "known_error": "On oxides and halides in our tests, it missed measured formation enthalpies by 0.07 eV per atom and volumes by 1% on average. Its competing phases and elements may have used one too. Put on one zero, their energies agreed within 0.13 meV per atom in nine of ten, but about one magnetic run in fifty ended in another state."}, "notes": ["A learned potential took the relaxation's first steps, and DFT finished it. No distortion of lower symmetry was looked for, except any that an order of spins or orbitals brings, so the crystal may be unstable against one.", "The hull is built from a list of measured and predicted phases of these elements, in the same method. Most of those were relaxed by a learned potential and then loosely by DFT, which in a few left the potential's cell as it was.", "A label such as Ca1 counts that element's sites, in the structure's order.", "The formation energy is relative to fcc Ca, α-Ga and O₂ molecules.", "Our list of phases has no other structure of this formula, so none was compared.", "The gap in r²SCAN is typically 20 to 30% too narrow, by our tests."], "structure": {"cell": {"a": 3.766, "c": 18.958}, "sites": [["Ca", "2a", 0, 0, 0], ["Ca", "4e", 0, 0, 0.1821], ["Ga", "4e", 0, 0, 0.3977], ["O", "4e", 0, 0, 0.2999], ["O", "8g", 0, 0.5, 0.0818]], "relaxed_in": "r²SCAN", "before_relaxation": {"source": "a calculated one from the Open Quantum Materials Database", "space_group": "I4/mmm", "cell": {"a": 3.763, "c": 18.896}, "sites": [["Ca", "2a", 0, 0, 0], ["Ca", "4e", 0, 0, 0.182], ["Ga", "4e", 0, 0, 0.3975], ["O", "4e", 0, 0, 0.2989], ["O", "8g", 0, 0.5, 0.0813]]}}, "values": {"formation_energy_eV_per_atom": -2.679, "energy_above_hull_meV_per_atom": 68, "cohesive_energy_eV_per_atom": 5.31, "band_gap_eV": 2.24, "gap_is_direct": false, "least_direct_gap_eV": 3.14, "density_g_per_cm3": 4.39, "volume_Å3_per_atom": 12.22, "magnetic_order": "none", "dimensions_of_bonding": 3, "is_polar": false, "nearest_neighbours_Å": {"Ga–O": 1.85, "Ca–O": 2.23}, "neighbours": {"Ca1": "8 O at 2.44 Å [CaO₈ cube]", "Ca2": "9 O (1 at 2.23 and 8 at 2.68 Å)", "Ga": "5 O (1 at 1.85 and 4 at 1.92 Å) [GaO₅ square pyramid]", "O1": "1 Ga at 1.85 Å and 5 Ca (1 at 2.23 and 4 at 2.68 Å)", "O2": "2 Ga at 1.92 Å (157° apart) and 4 Ca (2 at 2.44 and 2 at 2.68 Å)"}, "shortest_distances_of_other_pairs_Å": {"Ca–Ga": 3.06, "Ca–Ca": 3.45, "Ga–Ga": 3.77}, "lowest_mixture_of_other_formulas": [{"formula": "Ca3Ga4O9", "space_group": "Cmm2", "share_of_atoms": 0.727, "formation_energy_eV_per_atom": -2.57, "structure_is_from": "the Materials Project"}, {"formula": "CaO", "space_group": "Fm-3m", "share_of_atoms": 0.273, "formation_energy_eV_per_atom": -3.219, "structure_is_from": "the Materials Project"}], "energy_above_that_mixture_meV_per_atom": 68}, "notes_on_the_results": {"notes": ["Through its 8 O, Ca1 shares faces with 2 Ca, edges with 4 Ca and 8 Ga, and corners with 8 Ca. Through its 9 O, Ca2 shares faces with 5 Ca and 4 Ga, edges with 4 Ca, and corners with 8 Ca and 1 Ga. Through its 5 O, Ga shares faces with 4 Ca, edges with 4 Ca, and corners with 1 Ca and 4 Ga (Ga–O–Ga 157°).", "No moments survive from a start with parallel spins.", "The band gap is indirect, from the zone-boundary point k = (0.5, 0.5, 0.5) to Γ. The least direct gap lies at Γ. Here k is in the reciprocal axes of the conventional cell."]}, "run_times": {"relaxation_and_ground_state": ["The learned potential PET-MAD, first guess at the structure, which DFT may not use (11 atoms): 10 s on 4 vCPUs (Intel Xeon).", "r²SCAN single point, 2 runs (11 atoms): 5 s (72 k-points, spin-polarised) and 7 s (288 k-points) on 4 vCPUs (AMD EPYC 9R45).", "r²SCAN relaxation (11 atoms, 72 k-points, 6 steps): 11 s on 4 vCPUs (Intel Xeon Platinum 8488C).", "r²SCAN single point with band energies, 2 runs (11 atoms, 72 k-points): 6 s (bands at 8 k-points) and 10 s (bands at 60 k-points) on 4 vCPUs (Intel Xeon 6975P-C).", "Together these used 3.3 vCPU-minutes."]}}